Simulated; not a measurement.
{"formula": "KSb2(PO4)(SO4)2", "space_group": "P-1", "property": "band gap", "method": {"name": "HSE06, without phonons or spin–orbit coupling, but for the values that name the coupling", "program": "dft", "known_error": "In our tests on crystals other than halides to which it gave 4 to 6 eV, HSE06 missed 14 measured band gaps by 0.4 eV on average, nearly always too narrow, and 28 edges of absorption by as much, either way."}, "notes": ["HSE06's band edges were sought on its k-mesh, at points where the ground state's bands lie at or near their edges, and where its own levels pointed to a narrower gap. So a place that symmetry doesn't fix is usually taken from those bands, and is only rough.", "The change that spin–orbit coupling makes to the gap is from HSE06 made self-consistent with it.", "Coordinates of k are in the reciprocal axes of the conventional cell."], "structure": {"cell": {"a": 5.175, "b": 7.951, "c": 12.629, "alpha": 82.52, "beta": 87.62, "gamma": 86.72}, "sites": [["K", "2i", 0.2266, 0.3402, 0.1492], ["Sb", "2i", 0.2799, 0.2332, 0.4622], ["Sb", "2i", 0.3121, 0.1968, 0.8324], ["P", "2i", 0.2336, 0.5347, 0.6429], ["S", "2i", 0.2027, 0.8882, 0.3399], ["S", "2i", 0.2395, 0.7791, 0.0188], ["O", "2i", -0.0018, 0.6904, 0.0577], ["O", "2i", 0.0137, 0.3478, 0.36], ["O", "2i", 0.0715, 0.1074, 0.6877], ["O", "2i", 0.2102, 0.4263, 0.7529], ["O", "2i", 0.2224, 0.8321, 0.4557], ["O", "2i", 0.243, 0.9445, 0.0569], ["O", "2i", 0.2493, 0.4357, 0.5476], ["O", "2i", 0.2708, 0.7799, 0.9042], ["O", "2i", 0.3135, 0.0559, 0.3112], ["O", "2i", 0.3543, 0.7611, 0.2803], ["O", "2i", 0.4643, 0.667, 0.072], ["O", "2i", 0.475, 0.6385, 0.6444]], "relaxed_in": "r²SCAN", "starting_structure": "a calculated one from the Materials Project"}, "values": {"band_gap_eV": 5.62, "gap_type": "indirect", "valence_top_at": "zone-boundary point k = (0.5, 0.5, 0.5)", "conduction_bottom_at": "zone-boundary point k = (0.5, 0, 0.5)", "least_direct_gap_eV": 5.67, "least_direct_gap_at": "near k = (0.46, 0.23, −0.39)", "band_gap_with_spin_orbit_eV": 5.56, "least_direct_gap_with_spin_orbit_eV": 5.6}, "ground_state": {"method": "r²SCAN", "program": "dft", "energy_above_hull_meV_per_atom": 0, "band_gap_eV": 4.77, "band_gap_with_spin_orbit_eV": 4.7, "magnetic_order": "none"}, "run_times": {"this_property": ["HSE06 single point with band energies, 2 runs (36 atoms, 12 k-points): 30 s (bands at 4 k-points) and 55 s (bands at 7 k-points) on 16 vCPUs (AMD EPYC).", "HSE06+SOC single point with band energies (36 atoms, 12 k-points, bands at 4 k-points): 2.4 min on 32 vCPUs (AMD EPYC).", "Together these used 1.7 vCPU-hours."]}}